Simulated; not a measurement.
{"material": "amorphous B₆₆Si₁₆H₉N₉ at 2.393 g/cm³", "family": "covalent amorphous films", "design": {"base": "B", "second": "Si", "second_percent": 16, "third": "N", "third_percent": 9, "fourth": "H", "fourth_percent": 9, "packing": 97}, "nominal_atomic_percent": {"B": 66.0, "H": 9.0, "N": 9.0, "Si": 16.0}, "method": "One cell of this glass, which learned potentials quenched from the melt and DFT then relaxed. One cell's values scatter about the glass's. Springs hindered gas molecules from forming while it was hot, and where there is Si they also hinder any O from bonding to C or H. The density is an input. So fast a quench leaves far more dangling bonds than a real film has, and the composition may really crystallise or unmix. VASP then calculated the cells in r²SCAN+rVV10 at one k-point, without spin. A cell counts as relaxed if no force is over 0.15 eV/Å. A learned potential proposes how the ions follow a strain or a field, and directions in which it slides are pinned. That can leave one cell's modulus a fifth too high. The moduli are Voigt's averages, an upper bound. Neighbours are counted within 0.4 Å of the sum of their covalent radii but not across four-membered rings, and their means are over the atoms other than hydrogen. The mean bond length averages each kind of bond's median, and leaves out bonds to hydrogen. The formation energy is from the elements' crystals and molecules, whose runs had their own cutoff and k-meshes, with no correction. The electrons' responses are plain r²SCAN's. The spectrum is of independent electrons on a finer mesh, with the empty bands raised by HSE06's shift. The index is at 633 nm, from ε∞ in a finite field, with that spectrum's dispersion. A defect's absorption can pull a cell's index below √ε∞.", "check_against_measurements": {"summary": "Against measurements on deposited films, at their measured densities, this method's mean error, and its root-mean-square error in a change, were: Young's modulus 15% high and 31% (9 cases, and 4 with no value); index 31% high and 76% (10 cases, and 7 with no value); dielectric constant κ 4% low and 23% (13 cases, and 1 with no value). Over amorphous materials of all sorts, they were 1% high and 2% for 50 bond lengths, and 1% high and 13% for 53 coordination numbers. The index did no better than predicting no change. No formation energy or thermal conductivity was compared.", "properties": {"Young's modulus": {"bar": "missed, with an error in a change of 31%, against a bar of 22% and 143% for predicting no change", "least_change_taken_as_resolved": "37%"}, "dielectric constant κ": {"bar": "missed, with an error in a change of 23%, against a bar of 15% and 40% for predicting no change", "least_change_taken_as_resolved": "27%"}, "mean bond length": {"bar": "missed, with an error in a change of 2.7% among films, against a bar of 2% and 22% for predicting no change", "least_change_taken_as_resolved": "4%"}, "mean coordination number": {"bar": "missed, with an error in a change of 13% (15% among films), against a bar of 10% and 69% for predicting no change", "least_change_taken_as_resolved": "17%"}}, "failed": {"refractive index": "an error in a change of 76%, against a bar of 3.5% and 18% for predicting no change"}}, "atoms_in_the_cell": {"B": 70, "H": 9, "N": 9, "Si": 17}, "density_g_per_cm3": 2.393, "youngs_modulus_gpa": 235.36, "mean_coordination": 5.062, "mean_bond_length_angstrom": 1.834, "formation_energy_ev_per_atom": 0.075, "pressure_gpa": -0.616, "bulk_modulus_gpa": 142.51, "shear_modulus_gpa": 96.086, "failures": [], "structure_from_the_learned_potential": {"cubic_cell_side_angstrom": 9.831, "positions_angstrom": {"B": [[1.258, 4.592, 6.723], [7.301, 9.226, 1.472], [3.72, 1.488, 2.087], [9.23, 1.625, 0.829], [8.354, 4.914, 1.479], [1.423, 0.545, 3.526], [8.38, 8.622, 2.855], [1.118, 2.758, 9.192], [5.731, 0.289, 8.673], [4.045, 2.908, 6.837], [7.051, 6.152, 4.138], [7.432, 8.161, 0.081], [8.864, 8.44, 1.035], [2.69, 5.598, 6.382], [3.601, 5.889, 7.999], [2.595, 5.104, 9.265], [2.822, 4.297, 7.646], [9.754, 7.036, 5.197], [9.414, 3.569, 1.329], [3.754, 8.836, 4.585], [9.015, 4.241, 4.595], [6.645, 2.13, 2.711], [3.553, 3.112, 2.673], [2.413, 1.704, 8.783], [4.146, 9.776, 3.009], [2.214, 1.27, 5.066], [5.274, 6.234, 7.678], [7.963, 6.865, 5.558], [8.613, 9.221, 8.885], [7.339, 1.212, 1.382], [0.612, 3.835, 5.375], [2.039, 2.107, 2.396], [4.893, 0.223, 5.103], [6.962, 8.898, 8.407], [2.11, 0.217, 8.254], [0.12, 5.521, 7.788], [2.08, 3.81, 3.452], [0.199, 6.522, 3.617], [9.786, 9.775, 0.385], [5.036, 6.001, 2.539], [8.466, 7.181, 3.873], [2.612, 8.929, 3.278], [8.973, 0.936, 5.117], [9.069, 3.993, 2.905], [0.882, 3.581, 2.359], [3.783, 2.76, 8.506], [2.494, 7.078, 7.288], [0.935, 5.86, 9.3], [1.018, 6.341, 6.477], [0.856, 1.477, 7.996], [1.183, 4.273, 8.498], [2.993, 5.199, 3.792], [2.079, 9.405, 4.867], [2.395, 6.846, 9.074], [6.818, 3.199, 9.081], [0.9, 2.586, 1.03], [6.354, 1.578, 9.556], [8.82, 0.198, 1.872], [3.773, 1.846, 5.519], [9.238, 1.114, 8.966], [3.319, 0.187, 5.846], [7.607, 4.976, 5.33], [8.344, 5.526, 3.155], [7.481, 0.777, 8.275], [7.922, 2.035, 9.626], [2.488, 0.362, 2.145], [9.478, 0.392, 3.535], [0.965, 7.063, 8.059], [5.936, 8.979, 0.09], [5.202, 2.915, 9.526]], "H": [[7.246, 7.002, 0.258], [6.984, 8.792, 2.676], [1.68, 3.443, 4.633], [4.998, 8.347, 0.44], [4.313, 1.4, 1.065], [4.96, 9.214, 2.369], [6.971, 3.4, 7.809], [5.121, 3.646, 6.653], [2.956, 8.064, 6.861]], "N": [[6.187, 9.715, 5.665], [3.358, 5.726, 5.037], [5.664, 6.476, 3.691], [2.574, 7.773, 0.445], [6.548, 5.83, 8.301], [5.351, 7.082, 6.488], [5.371, 5.224, 1.292], [0.937, 6.55, 2.449], [3.508, 5.924, 2.511]], "Si": [[0.243, 8.996, 5.454], [3.57, 4.673, 1.145], [5.436, 3.293, 1.661], [6.744, 5.022, 0.104], [2.437, 7.33, 2.122], [4.933, 1.893, 3.736], [0.427, 8.955, 7.808], [4.525, 7.023, 4.984], [1.991, 9.43, 0.344], [8.002, 5.691, 7.258], [6.685, 3.408, 6.109], [9.68, 6.43, 1.07], [0.632, 1.93, 6.064], [8.242, 2.317, 3.821], [7.353, 1.087, 6.222], [6.666, 8.199, 6.525], [4.034, 0.809, 7.681]]}}, "structure_relaxed_by_dft": {"cubic_cell_side_angstrom": 9.831, "positions_angstrom": {"B": [[1.226, 4.586, 6.71], [7.28, 9.228, 1.45], [3.79, 1.503, 2.278], [9.222, 1.692, 0.869], [8.393, 4.94, 1.45], [1.418, 0.521, 3.522], [8.37, 8.588, 2.757], [1.158, 2.784, 9.196], [5.75, 0.343, 8.678], [3.976, 2.902, 6.899], [7.057, 6.212, 4.105], [7.469, 8.184, 0.027], [8.898, 8.474, 0.98], [2.698, 5.564, 6.349], [3.606, 5.85, 7.972], [2.61, 5.085, 9.263], [2.792, 4.279, 7.635], [9.772, 6.995, 5.152], [9.448, 3.573, 1.368], [3.731, 8.794, 4.58], [8.903, 4.227, 4.59], [6.635, 2.058, 2.714], [3.589, 3.12, 2.834], [2.389, 1.685, 8.803], [4.156, 9.731, 3.095], [2.146, 1.203, 5.105], [5.274, 6.201, 7.666], [7.95, 6.91, 5.513], [8.657, 9.23, 8.948], [7.284, 1.193, 1.37], [0.443, 3.767, 5.456], [2.076, 2.161, 2.48], [4.862, 0.194, 5.059], [6.962, 8.932, 8.386], [2.097, 0.189, 8.277], [0.123, 5.537, 7.766], [2.079, 3.725, 3.505], [0.155, 6.417, 3.573], [0.006, 0.039, 0.448], [5.067, 6.108, 2.471], [8.52, 7.214, 3.831], [2.6, 8.898, 3.243], [8.943, 0.875, 5.115], [9.014, 4.041, 2.894], [0.875, 3.568, 2.417], [3.728, 2.766, 8.558], [2.524, 7.053, 7.259], [0.945, 5.871, 9.282], [1.036, 6.338, 6.444], [0.845, 1.469, 8.028], [1.167, 4.297, 8.491], [3.023, 5.136, 3.74], [2.031, 9.344, 4.829], [2.425, 6.84, 9.059], [6.85, 3.255, 9.041], [0.954, 2.612, 1.057], [6.304, 1.663, 9.566], [8.819, 0.226, 1.878], [3.698, 1.765, 5.647], [9.223, 1.106, 9.007], [3.259, 0.127, 5.819], [7.556, 5.093, 5.37], [8.359, 5.604, 3.13], [7.502, 0.824, 8.271], [7.898, 2.06, 9.657], [2.556, 0.39, 2.164], [9.487, 0.383, 3.543], [0.998, 7.055, 8.036], [5.939, 8.968, 0.042], [5.2, 3.002, 9.451]], "H": [[7.369, 7.015, 0.197], [6.974, 8.71, 2.609], [1.709, 3.564, 4.703], [5.02, 8.293, 0.376], [4.401, 1.382, 1.215], [4.98, 9.206, 2.425], [7.138, 3.467, 7.878], [5.054, 3.562, 6.711], [3.021, 8.03, 6.844]], "N": [[6.157, 9.725, 5.663], [3.376, 5.654, 5.01], [5.676, 6.523, 3.678], [2.593, 7.753, 0.453], [6.572, 5.851, 8.311], [5.353, 7.053, 6.478], [5.39, 5.558, 1.163], [0.945, 6.489, 2.416], [3.533, 5.911, 2.513]], "Si": [[0.21, 8.959, 5.537], [3.807, 4.749, 1.071], [5.276, 2.849, 1.59], [6.738, 5.075, 0.144], [2.433, 7.282, 2.124], [5.022, 2.142, 3.968], [0.42, 8.904, 7.838], [4.52, 6.981, 4.97], [2.021, 9.418, 0.37], [7.975, 5.644, 7.269], [6.523, 3.406, 5.613], [9.716, 6.405, 1.029], [0.566, 1.879, 6.093], [8.179, 2.347, 3.865], [7.295, 1.156, 6.215], [6.667, 8.191, 6.51], [4.023, 0.837, 7.674]]}}, "run_times": ["melt and quenches on learned NEPs in LAMMPS, and an anneal on PET-MAD-S 1.6, 6 runs (103 to 110 atoms): 5,826 to 7,466 s each on 4 vCPUs (AMD EPYC).", "r²SCAN+rVV10 relaxation in VASP, 6 runs (103 to 110 atoms): 401 to 730 s each on 16 vCPUs (AMD EPYC, Intel Xeon).", "r²SCAN response to a field in VASP, 3 runs (103 to 110 atoms): 508 to 668 s each on 16 vCPUs (Intel Xeon).", "r²SCAN+rVV10 force constants in VASP, with no result: 292 s on 16 vCPUs (Intel Xeon).", "r²SCAN+rVV10 elastic constants in VASP, 6 runs (103 to 110 atoms): 691 to 1,158 s each on 16 vCPUs (AMD EPYC, Intel Xeon).", "HSE06 levels in VASP, 4 runs (103 to 110 atoms): 72 to 106 s each on 16 vCPUs (AMD EPYC).", "r²SCAN optical spectrum in VASP, 4 runs (103 to 110 atoms): 269 to 370 s each on 16 vCPUs (AMD EPYC, Intel Xeon).", "r²SCAN+rVV10 force constants in VASP, 2 runs (103 to 110 atoms): 424 to 528 s each on 16 vCPUs (AMD EPYC, Intel Xeon).", "r²SCAN response to a field in VASP, with no result: 1,570 s on 16 vCPUs (Intel Xeon)."]}